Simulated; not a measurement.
{"formula": "Ba3(BO3)As", "space_group": "P6_3/mmc", "property": "lattice thermal conductivity", "of": {"temperature_K": 300}, "method": {"name": "the phonons' Boltzmann equation with three-phonon, four-phonon and isotope scattering, and wave-like tunnelling between branches, on forces from r²SCAN", "program": "The DFT code, phono3py 4.13 and FourPhonon 1.3, with our own scripts for the force constants", "known_error": "In our test of r²SCAN near 300 K on 44 crystals that are bonded in three dimensions, it lay typically 13% above single crystals' measured values and 50% above polycrystals', and one in ten was off by a factor of 2."}, "notes": ["The conductivity is a mean over directions, for the perfect lattice as it is at 0 K, whether or not that survives to this temperature.", "The force constants were fitted to the forces in 54 randomly displaced supercells, with Born charges found by perturbation theory with r²SCAN.", "The strongest bonds set the cubic forces' share, which says little of a loosely held atom.", "The carriers' medians are weighted by the heat that each mode carries, and that of the free path needn't be the product of the other two. These medians follow whichever modes still carry the heat, so more scattering can raise them.", "Branches are counted from the lowest at each wavevector.", "The phonons' mesh has 605 wavevectors, and a listed mode's share of the heat is that of all its equivalent wavevectors together. The modes nearest Γ also stand for the longer waves that the mesh misses, so their shares, and those of the lowest frequencies, depend on the mesh.", "Tunnelling between branches is in the conductivity, and is left out of the shares of the heat and of the medians.", "The grains' walls are taken to scatter every phonon. The values by axis within one grain have the bulk crystal's tunnelling.", "An element's sites are numbered in the order in which the structure lists them.", "Wavevectors q are in the reciprocal axes of the conventional cell.", "The remaining notes are on the crystal's structure and ground state.", "The gap in r²SCAN is typically 20 to 30% too narrow, by our tests."], "values": {"conductivity_W_per_m_K": 1.6, "conductivity_by_axis_W_per_m_K": {"a": 1.8, "b": 1.8, "c": 1.3}, "isotopically_pure_conductivity_W_per_m_K": 1.7, "conductivity_in_100_nm_grains_W_per_m_K": 1.2, "conductivity_by_axis_within_one_100_nm_grain_W_per_m_K": {"a": 1.4, "b": 1.4, "c": 0.92}, "frequency_below_which_heat_is_carried_in_100_nm_grains_cm-1": {"50%": 50, "90%": 225}, "percent_of_heat_by_the_lowest_three_branches_in_100_nm_grains": 42, "lattice_thermal_diffusivity_mm2_per_s": 1.1, "isochoric_heat_capacity_MJ_per_m3_K": 1.44, "heat_carriers": {"median_free_path_nm": 20, "median_speed_km_per_s": 2.1, "median_lifetime_ps": 9.8, "percent_of_heat_capacity_that_carries_half_the_heat": 0.87}, "frequency_below_which_heat_is_carried_cm-1": {"50%": 40, "90%": 203}, "percent_of_heat_by_frequency_cm-1": {"0 to 25": 24, "25 to 50": 36, "50 to 75": 16, "75 to 100": 6, "100 to 125": 6, "125 to 150": 2, "150 to 175": 0, "175 to 200": 0, "200 to 225": 2, "225 to 250": 3, "over 250": 4}, "percent_of_heat_by_branch": {"1": 17, "2": 17, "3": 20, "4": 6, "5": 10, "6": 2, "7 to 48": 28}, "modes_that_carry_the_most_heat": [{"branch": 3, "at": "q = (1/11, 0, 1/5)", "equivalent_wavevectors": 12, "frequency_cm-1": 34, "speed_km_per_s": 4.1, "lifetime_ps": 17, "percent_of_heat": 6.8}, {"branch": 2, "at": "q = (1/11, 0, 1/5)", "equivalent_wavevectors": 12, "frequency_cm-1": 20, "speed_km_per_s": 2.5, "lifetime_ps": 34, "percent_of_heat": 4.9}, {"branch": 3, "at": "q = (1/11, 0, 0)", "equivalent_wavevectors": 6, "frequency_cm-1": 30, "speed_km_per_s": 4.4, "lifetime_ps": 17, "percent_of_heat": 4.8}, {"branch": 2, "at": "q = (1/11, 0, 0)", "equivalent_wavevectors": 6, "frequency_cm-1": 17, "speed_km_per_s": 2.6, "lifetime_ps": 44, "percent_of_heat": 4.4}, {"branch": 1, "at": "q = (1/11, 0, 0)", "equivalent_wavevectors": 6, "frequency_cm-1": 14, "speed_km_per_s": 2.1, "lifetime_ps": 59, "percent_of_heat": 3.9}, {"branch": 1, "at": "q = (1/11, 0, 1/5)", "equivalent_wavevectors": 12, "frequency_cm-1": 18, "speed_km_per_s": 2.1, "lifetime_ps": 36, "percent_of_heat": 3.7}, {"branch": 5, "at": "q = (1/11, 0, 2/5)", "equivalent_wavevectors": 12, "frequency_cm-1": 43, "speed_km_per_s": 3.5, "lifetime_ps": 11, "percent_of_heat": 2.6}, {"branch": 5, "at": "q = (1/11, 1/11, 1/5)", "equivalent_wavevectors": 12, "frequency_cm-1": 51, "speed_km_per_s": 3.4, "lifetime_ps": 8.9, "percent_of_heat": 1.9}], "heat_capacity_weighted_anharmonic_linewidth_percent_of_frequency": 3.7, "cubic_forces_at_classical_thermal_displacements_percent_of_harmonic": 15, "four_phonon_percent_of_heat_carrying_phonons_scattering": 11, "tunnelling_percent_of_conductivity": 8}, "structure": {"cell": {"a": 5.534, "c": 13.914}, "sites": [["Ba", "2b", 0, 0, 0.25], ["Ba", "4f", "1/3", "2/3", 0.6021], ["B", "2c", "1/3", "2/3", 0.25], ["As", "2a", 0, 0, 0], ["O", "6h", 0.4782, 0.9564, 0.25]], "relaxed_in": "r²SCAN", "starting_structure": "a measured one from the Crystallography Open Database"}, "ground_state": {"method": "r²SCAN", "program": "dft", "energy_above_hull_meV_per_atom": 0, "magnetic_order": "none"}, "notes_on_the_results": {"notes": ["The conductivity would be 17% higher without four-phonon scattering, and 1% lower in the relaxation-time approximation.", "Our own correction for the longest sound waves, which phono3py's mesh samples poorly, gives 13% of the conductivity.", "Tunnelling isn't calculated again for the mean values without four-phonon scattering, with one isotope of each element and in grains, but is held at 0.13 W/(m K).", "By the fitted force constants, the lowest optical mode at Γ is 47 cm⁻¹, moving the atoms mostly perpendicular to c, with 86% of its kinetic energy on Ba (47% on Ba2 and 39% on Ba1) and 11% on O; and the lowest mode of the waves that double the cell, at A, is 27 cm⁻¹, moving the atoms mostly perpendicular to c, with 77% of its kinetic energy on Ba (51% on Ba2 and 26% on Ba1) and 12% on As. Under 40 cm⁻¹ the fit can be off by tens of cm⁻¹, and can hide a weak instability.", "A separate calculation of its harmonic spectrum, by frozen waves, found no imaginary mode at its own wavevectors."]}, "run_times": {"this_property": ["Drawing of randomly displaced supercells: 1 s on 4 vCPUs (AMD EPYC).", "r²SCAN single point, 58 runs: from 8 s (64 atoms, 3 k-points) to 50 s (80 atoms, 12 k-points) on 16 vCPUs (AMD EPYC), summing to 20 min.", "r²SCAN DFPT permittivity and Born charges with their ground state (16 atoms, 50 k-points, further k-points of its own for the field's response): 34 s on 16 vCPUs (AMD EPYC).", "phono3py and FourPhonon, phonon Boltzmann transport with three-phonon scattering and randomly sampled four-phonon processes, after a fit of force constants to given forces (16 atoms, 605 three-phonon q-points): 3.5 min on 16 vCPUs (AMD EPYC).", "Together these used 6.5 vCPU-hours."]}}